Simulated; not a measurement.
{"formula": "La2Zn3In", "space_group": "Fmmm", "property": "orbital make-up of the electronic states", "method": {"name": "r²SCAN, with Löwdin's projections of the states", "program": "our DFT code", "known_error": "In our tests on 61 crystals, our DFT code and VASP agreed within 0.05 eV on a centre and 1 point on a share nine times in ten, but another choice of orbitals often changes a share by 10 to 60% of itself, and typically moves a centre by 0.1 eV, or by 0.3 for an early metal's d and 0.7 for a metal's p."}, "notes": ["Our DFT code projects the states on free atoms' orbitals, made orthogonal by Löwdin's method, and our own script averages over energy, so counts and shares are approximate.", "A shell's centre is the mean energy of the middle 80% of its filled states, over all its element's atoms, and its marks are the means around their 10% and 90% points. Its count includes its share of the bonds, so a formally empty shell has one too.", "In our tests against measurement (in arXiv:1505.05245 and arXiv:2007.11150), r²SCAN put the d states of Zn and Cd 1.6 to 3.2 eV too high.", "Energies are from the Fermi level, and states are counted down to −12 eV, or −17 for La 5d, Zn 3d, In 5s and In 5p. A shell may have gaps between its marks, so its centre is a mean and needn't be a level. Weight in a distant band can pull a mark far out, and the centre too.", "Densities of states are of both spins, and are converged to about 5%, except beside narrow peaks and in dips. Those at the Fermi level are averaged over about 0.1 eV, so beside a steep edge they take in its tail.", "The rest of the states lies in shells that aren't named, such as most elements' outer s, or in no orbital, as between the atoms. Most metals' empty p shells aren't projected on, so their neighbours' counts and shares take in part of that weight.", "The d shell of La is wide enough to take in part of the neighbours' states, so its weight in the filled states and at the Fermi level can be too high.", "The f shell of La is empty in the free atom, so its count is mixed in from other states, and its weight in the filled states and at the Fermi level depends much on the projection.", "These states are calculated without spin–orbit coupling, which would split In 5p."], "caution": "The crystal's structure or ground state is in some doubt; see the notes after the results.", "values": {"filled_shells": {"La 5d": {"electrons_per_atom": 2.5, "centre_eV": -1.76, "lower_mark_eV": -5.4, "upper_mark_eV": -0.2}, "La 4f": {"electrons_per_atom": 0.1, "centre_eV": -1.11, "lower_mark_eV": -4.2, "upper_mark_eV": -0.2}, "Zn 3d": {"electrons_per_atom": 9.9, "centre_eV": -7.2, "lower_mark_eV": -7.5, "upper_mark_eV": -6.9}, "In 5s": {"electrons_per_atom": 1.3, "centre_eV": -5.5, "lower_mark_eV": -7.4, "upper_mark_eV": -2.6}, "In 5p": {"electrons_per_atom": 2.8, "centre_eV": -1.56, "lower_mark_eV": -4.6, "upper_mark_eV": -0.3}}, "states_at_the_fermi_level_per_eV_per_atom": 0.68, "mean_states_per_eV_per_atom_in_ranges_from_the_fermi_level": {"−1.5 to 0 eV": 0.72, "−0.3 to 0 eV": 0.84, "0 to 0.3 eV": 0.65, "0 to 1.5 eV": 0.58}, "shares_at_the_fermi_level_percent": {"La 5d": 61, "In 5p": 12, "La 4f": 4, "Zn 3d": 1, "the rest": 22}, "states_at_the_fermi_level_per_eV_per_atom_of_its_element": {"La 5d": 1.24, "La 4f": 0.089, "Zn 3d": 0.011, "In 5s": 0.014, "In 5p": 0.49}}, "structure": {"cell": {"a": 7.827, "b": 9.349, "c": 16.172}, "sites": [["La", "8f", 0.25, 0.25, 0.25], ["La", "8g", 0.2386, 0, 0], ["Zn", "8i", 0, 0, 0.1634], ["Zn", "16m", 0, 0.2462, 0.0807], ["In", "8i", 0, 0, 0.3355]], "relaxed_in": "r²SCAN", "starting_structure": "a calculated one from the Alexandria database"}, "ground_state": {"method": "r²SCAN", "program": "our DFT code", "energy_above_hull_meV_per_atom": 42, "magnetic_order": "ferromagnetic", "kind_of_order_is_decided_in_this_method": false}, "notes_on_the_results": {"notes": ["Within 1.5 eV of the Fermi level the density of states, per eV and atom and averaged over about 0.1 eV, is highest (0.96) at −0.25 eV. It stays above half of that from −1.48 to +0.72 eV. Within 1.5 eV of the Fermi level it is lowest (0.46) at +0.85 eV.", "The remaining notes are on the crystal's structure and ground state.", "The magnetic order is undecided, since the lowest states are too close to rank with confidence. DFT often gives a metal weak moments that the real one lacks, so this one's may not be real."]}, "run_times": {"this_property": ["Our DFT code, r²SCAN single point with density of states (12 atoms, 7×7×7 k-mesh, 12×12×12 k-mesh for the density of states, spin-polarised): 2.0 min on 16 vCPUs (AMD EPYC)."]}}